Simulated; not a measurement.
{"formula": "Mn2Pd8Ga", "space_group": "Immm", "property": "relaxed structure and formation energy", "method": {"name": "r²SCAN", "program": "dft", "known_error": "On magnetic metals in our tests, it missed measured formation enthalpies by 0.08 eV per atom and volumes by 2% on average. Its competing phases and elements may have used any of our builds. Put on one zero, their energies agreed within 0.13 meV per atom in nine of ten, but about one magnetic run in fifty ended in another state."}, "notes": ["A learned potential took the relaxation's first steps, and DFT finished it. No distortion of lower symmetry was looked for, except any that an order of spins or orbitals brings, so the crystal may be unstable against one.", "The hull is built from a list of measured and predicted phases of these elements, in the same method. Most of those were relaxed by a learned potential and then loosely by DFT, which in a few left the potential's cell as it was.", "In our tests the cohesive energies of 22 transition metals missed by 0.4 eV per atom on average, and a compound carries its elements' errors in proportion.", "The states at the Fermi level are averaged over about 0.1 eV.", "A label such as Pd1 counts that element's sites, in the structure's order.", "Our list of phases has no other structure of this formula, so none was compared.", "r²SCAN can give a metal moments that are too large, or that the real one lacks, and can choose the wrong order."], "structure": {"cell": {"a": 4.251, "b": 6.951, "c": 11.307}, "sites": [["Mn", "4i", 0, 0, 0.2009], ["Pd", "4g", 0, 0.1894, 0], ["Pd", "4j", 0.5, 0, 0.3573], ["Pd", "8l", 0, 0.2834, 0.3494], ["Ga", "2c", 0.5, 0.5, 0]], "relaxed_in": "r²SCAN", "before_relaxation": {"source": "a calculated one from the Alexandria database", "space_group": "Immm", "cell": {"a": 4.261, "b": 7.099, "c": 11.285}, "sites": [["Mn", "4i", 0, 0, 0.2023], ["Pd", "4g", 0, 0.1864, 0], ["Pd", "4j", 0.5, 0, 0.3601], ["Pd", "8l", 0, 0.2852, 0.3473], ["Ga", "2c", 0.5, 0.5, 0]]}}, "values": {"formation_energy_eV_per_atom": -0.343, "energy_above_hull_meV_per_atom": 99, "cohesive_energy_eV_per_atom": 4.17, "band_gap_eV": 0.0, "states_at_fermi_level_per_eV_per_atom": 0.46, "unenhanced_sommerfeld_coefficient_mJ_per_K2_per_mol_of_atoms": 1.08, "density_g_per_cm3": 10.25, "volume_Å3_per_atom": 15.18, "magnetic_order": "antiferromagnetic", "kind_of_order_is_decided_in_this_method": true, "net_moment_μB_per_formula_unit": 0.0, "dimensions_of_bonding": 3, "is_polar": false, "nearest_neighbours_Å": {"Mn–Pd": 2.59, "Pd–Ga": 2.6}, "neighbours": {"Mn": "10 Pd at 2.59 to 2.77 Å", "Pd1": "2 Mn at 2.62 Å, 7 Pd (1 at 2.63, 2 at 2.70 and 4 at 2.73 Å) and 2 Ga at 3.03 Å", "Pd2": "2 Ga at 2.67 Å, 8 Pd (2 at 2.70, 2 at 2.78 and 4 at 2.90 Å) and 2 Mn at 2.77 Å", "Pd3": "3 Mn (1 at 2.59 and 2 at 2.67 Å), 1 Ga at 2.60 Å and 8 Pd at 2.73 to 3.13 Å", "Ga": "12 Pd (4 at 2.60, 4 at 2.67 and 4 at 3.03 Å)"}, "shortest_distances_of_other_pairs_Å": {"Mn–Ga": 3.38}, "lowest_mixture_of_other_formulas": [{"formula": "MnPd3", "space_group": "I4/mmm", "share_of_atoms": 0.509, "formation_energy_eV_per_atom": -0.364, "structure_is_from": "the Materials Project"}, {"formula": "Pd13Ga5", "space_group": "C2/m", "share_of_atoms": 0.327, "formation_energy_eV_per_atom": -0.558, "structure_is_from": "the Materials Project"}, {"formula": "MnPd2", "space_group": "Pnma", "share_of_atoms": 0.164, "formation_energy_eV_per_atom": -0.454, "structure_is_from": "the Materials Project"}], "energy_above_that_mixture_meV_per_atom": 99}, "notes_on_the_results": {"notes": ["The formation energy is relative to antiferromagnetic δ-Mn (lower in r²SCAN than its usual form), fcc Pd (ferromagnetic in r²SCAN, unlike the real metal; the moments lower that metal by about 10 meV per Pd atom) and α-Ga."]}, "run_times": {"relaxation_and_ground_state": ["The learned potential PET-OMat, first guess at the structure, which DFT may not use (11 atoms): 13 s on 4 vCPUs (AMD EPYC).", "r²SCAN single point, 3 runs (11 atoms, spin-polarised): from 14 s (48 k-points) to 59 s (256 k-points, light settings) on 4 vCPUs (Intel Xeon), summing to 2.0 min.", "r²SCAN single point, 10 runs (spin-polarised): from 13 s to 48 s (both of those: 11 atoms, 540 k-points) on 16 vCPUs, summing to 5.9 min.", "r²SCAN relaxation, 2 runs (11 atoms, spin-polarised): 32 s (288 k-points, 7 steps) and 55 s (540 k-points, 6 steps) on 16 vCPUs (Intel Xeon).", "r²SCAN single point with band energies (11 atoms, 540 k-points, bands at 233 k-points, spin-polarised): 80 s on 16 vCPUs (Intel Xeon).", "Together these used 2.5 vCPU-hours."]}}